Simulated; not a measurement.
{"formula": "CsAgGa2Cl8", "space_group": "P-3", "property": "electric field gradients and quadrupole couplings", "method": {"name": "r²SCAN+rVV10", "program": "dft", "known_error": "In our tests on 74 crystals, 83 quadrupole couplings of various elements lay typically 10% from the measured ones, and within 25% four times in five, though small ones can be far off."}, "notes": ["The gradients are for atoms at rest. Vzz is the tensor's principal value of largest size. A coupling is the size of eQVzz/h, for the isotope's tabulated quadrupole moment Q (Stone, IAEA, INDC(NDS)-0833, 2021). A site's number counts its element's sites in the structure's order.", "The remaining notes are on the crystal's structure and ground state.", "r²SCAN+rVV10 puts Cu's and Ag's filled d levels too high, so such a compound's gap is typically 1 to 2 eV too narrow, and can close."], "values": {"sites": {"Cs": {"Vzz_1e21_V_per_m2": 1.32, "asymmetry": 0.0, "isotope": "133Cs", "quadrupole_coupling_size_MHz": 0.109, "highest_NQR_line_MHz": 0.023}, "Ag": {"Vzz_1e21_V_per_m2": -0.73, "asymmetry": 0.0}, "Ga": {"Vzz_1e21_V_per_m2": 0.019, "asymmetry": 0.0, "isotope": "69Ga", "quadrupole_coupling_size_MHz": 0.078, "highest_NQR_line_MHz": 0.039}, "Cl1": {"Vzz_1e21_V_per_m2": 16.8, "asymmetry": 0.0, "Vzz_axis": "along c (towards a neighbouring Ga)", "isotope": "35Cl", "quadrupole_coupling_size_MHz": 33.2, "highest_NQR_line_MHz": 16.6}, "Cl2": {"Vzz_1e21_V_per_m2": 17.0, "asymmetry": 0.19, "Vzz_axis": "towards a neighbouring Ga", "isotope": "35Cl", "quadrupole_coupling_size_MHz": 33.6, "highest_NQR_line_MHz": 16.9}}}, "structure": {"cell": {"a": 6.381, "c": 9.211}, "sites": [["Cs", "1a", 0, 0, 0], ["Ag", "1b", 0, 0, 0.5], ["Ga", "2d", "1/3", "2/3", 0.2518], ["Cl", "2d", "1/3", "2/3", 0.0146], ["Cl", "6g", 0.0019, 0.3449, 0.3238]], "relaxed_in": "r²SCAN+rVV10", "starting_structure": "a calculated one from the Alexandria database"}, "ground_state": {"method": "r²SCAN+rVV10", "program": "dft", "energy_above_hull_meV_per_atom": 0, "magnetic_order": "none"}, "notes_on_the_results": {"notes": ["By Löwdin's projections, Cl1's p orbital along the axis of Vzz holds 1.62 electrons, and the two across it 1.88 each on average; Cl2's p orbital along the axis of Vzz holds 1.62 electrons, and the two across it 1.89 each on average. These counts move charge from anions to cations, so they compare only between sites with like neighbours, and to about 0.03 electron. In our tests such counts followed large changes of a gradient, but not always those of about 10%."]}, "run_times": {"this_property": ["r²SCAN+rVV10 single point with electric field gradients (12 atoms, 150 k-points): 13 s on 16 vCPUs (Intel Xeon).", "r²SCAN+rVV10 single point (12 atoms, 150 k-points): 11 s on 16 vCPUs (Intel Xeon).", "Together these used 6.4 vCPU-minutes."]}}